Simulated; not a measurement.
{"formula": "Mg2Pd5Bi", "space_group": "I4/mmm", "property": "relaxed structure and formation energy", "method": {"name": "r²SCAN", "program": "dft", "known_error": "On alloys and other crystals with few anions or none in our tests, it missed measured formation enthalpies by 0.05 eV per atom and volumes by 1.5% on average. Its competing phases and elements may have used any of our builds. Put on one zero, their energies agreed within 0.13 meV per atom in nine of ten, but about one magnetic run in fifty ended in another state."}, "notes": ["A learned potential took the relaxation's first steps, and DFT finished it. No distortion of lower symmetry was looked for, except any that an order of spins or orbitals brings, so the crystal may be unstable against one.", "The values with spin–orbit coupling rest on a further run, with no atom moved. All the others leave it out. In our tests on four compounds of Pb, formation energies lay 0.12 eV per atom below measured enthalpies on average without the coupling, and 0.03 below with it.", "The hull is built from a list of measured and predicted phases of these elements, in the same method. Most of those were relaxed by a learned potential and then loosely by DFT, which in a few left the potential's cell as it was.", "In our tests the cohesive energies of 22 transition metals missed by 0.4 eV per atom on average, and a compound carries its elements' errors in proportion.", "Without spin–orbit coupling, which lowers free atoms of Tl, Pb, Bi and Po, the cohesive energy is too high.", "The states at the Fermi level are averaged over about 0.1 eV.", "A label such as Pd1 counts that element's sites, in the structure's order.", "The formation energy is relative to hcp Mg, fcc Pd (ferromagnetic in r²SCAN, unlike the real metal; the moments lower that metal by about 10 meV per Pd atom) and rhombohedral Bi."], "structure": {"cell": {"a": 4.157, "c": 15.221}, "sites": [["Mg", "4e", 0, 0, 0.2474], ["Pd", "2a", 0, 0, 0], ["Pd", "8g", 0, 0.5, 0.1349], ["Bi", "2b", 0, 0, 0.5]], "relaxed_in": "r²SCAN", "before_relaxation": {"source": "a calculated one from the Alexandria database", "space_group": "I4/mmm", "cell": {"a": 4.198, "c": 15.333}, "sites": [["Mg", "4e", 0, 0, 0.2474], ["Pd", "2a", 0, 0, 0], ["Pd", "8g", 0, 0.5, 0.1354], ["Bi", "2b", 0, 0, 0.5]]}}, "values": {"formation_energy_eV_per_atom": -0.47, "energy_above_hull_meV_per_atom": 56, "cohesive_energy_eV_per_atom": 3.75, "band_gap_eV": 0.0, "states_at_fermi_level_per_eV_per_atom": 0.36, "unenhanced_sommerfeld_coefficient_mJ_per_K2_per_mol_of_atoms": 0.85, "density_g_per_cm3": 9.97, "volume_Å3_per_atom": 16.44, "magnetic_order": "none", "formation_energy_with_spin_orbit_eV_per_atom": -0.444, "band_gap_with_spin_orbit_eV": 0.0, "states_at_fermi_level_with_spin_orbit_per_eV_per_atom": 0.34, "dimensions_of_bonding": 3, "is_polar": false, "nearest_neighbours_Å": {"Mg–Pd": 2.69, "Pd–Bi": 2.92, "Pd–Pd": 2.92}, "neighbours": {"Mg": "8 Pd (4 at 2.69 and 4 at 2.74 Å) and 4 Mg at 2.94 Å [cuboctahedron]", "Pd1": "8 Pd at 2.92 Å and 4 Bi at 2.94 Å [cuboctahedron]", "Pd2": "4 Mg (2 at 2.69 and 2 at 2.74 Å), 6 Pd (2 at 2.92 and 4 at 2.94 Å) and 2 Bi at 2.92 Å [cuboctahedron]", "Bi": "12 Pd (8 at 2.92 and 4 at 2.94 Å) [cuboctahedron]"}, "shortest_distances_of_other_pairs_Å": {"Mg–Bi": 3.84}, "lowest_mixture_of_other_formulas": [{"formula": "MgPd2", "space_group": "Pnma", "share_of_atoms": 0.75, "formation_energy_eV_per_atom": -0.587, "structure_is_from": "the Materials Project"}, {"formula": "PdBi", "space_group": "P6_3/mmc", "share_of_atoms": 0.25, "formation_energy_eV_per_atom": -0.298, "structure_is_from": "the Materials Project"}], "energy_above_that_mixture_meV_per_atom": 45}, "notes_on_the_results": {"notes": ["The crystal lies 56 meV per atom above another structure of this formula, one built by analogy with a form of Mg₂Pd₅Sb, in space group Pbam. That structure has a formation energy of −0.527 eV per atom and 16.5 Å³ per atom, and is listed with 16 atoms in its primitive cell. On its own mesh of k-points, that structure's gap is zero in r²SCAN.", "No lower state came from starting with parallel spins."]}, "run_times": {"relaxation_and_ground_state": ["The learned potential PET-MAD, first guess at the structure, which DFT may not use (8 atoms): 16 s on 4 vCPUs (AMD EPYC).", "r²SCAN single point, 5 runs (8 atoms): from 7 s (243 k-points, light settings) to 24 s (800 k-points) on 4 vCPUs (Intel Xeon), summing to 64 s.", "r²SCAN relaxation (8 atoms, 400 k-points, 5 steps): 18 s on 4 vCPUs (Intel Xeon).", "r²SCAN relaxation (8 atoms, 800 k-points, 4 steps): 11 s on 16 vCPUs (Intel Xeon).", "r²SCAN single point with band energies (8 atoms, 400 k-points, bands at 172 k-points): 30 s on 4 vCPUs (Intel Xeon).", "r²SCAN single point with density of states (8 atoms, 147 k-points, 1,176-point k-mesh for the density of states): 25 s on 4 vCPUs (Intel Xeon).", "r²SCAN+SOC single point with density of states (8 atoms, 147 k-points, 1,176-point k-mesh for the density of states): 17 s on 16 vCPUs (Intel Xeon).", "Together these used 18 vCPU-minutes."]}}